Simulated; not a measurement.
{"formula": "KNaV2O6", "space_group": "C2/c", "property": "Bader charges", "method": {"name": "r²SCAN, with Bader's analysis of the density", "program": "our DFT code", "known_error": "In our tests on over 100 crystals, our DFT code's and VASP's mean charges of an element differed by 0.01 e in the median, and by about 0.3 e at most, in perchlorates, where our DFT code's match a calculation with all the electrons."}, "notes": ["Sites are numbered by element in the order of the structure's list, and are given only where an element's atoms differ by 0.05 e or more.", "A Bader charge is not an oxidation state: in a salt it's usually smaller, and in an alloy it also counts how the atoms share the space.", "Our own script averages the atoms' charges, and gives any maximum of the density on a bond between two like atoms of a non-metal or metalloid to those atoms.", "The remaining notes are on the crystal's structure and ground state.", "In a chromate or an alkali metal's vanadate, the gap in r²SCAN can be too wide, as four were by 15 to 23% in our tests."], "structure": {"cell": {"a": 10.572, "b": 10.009, "c": 5.797, "beta": 104.45}, "sites": [["K", "4e", 0, 0.1962, 0.25], ["Na", "4e", 0, 0.5945, 0.25], ["V", "8f", 0.214, 0.0857, 0.7788], ["O", "8f", 0.1254, 0.4137, 0.1497], ["O", "8f", 0.153, 0.0148, 0.0161], ["O", "8f", 0.1562, 0.2367, 0.7154]], "relaxed_in": "r²SCAN", "starting_structure": "a measured one from the Crystallography Open Database"}, "values": {"mean_charges_e": {"K": 0.88, "Na": 0.9, "V": 2.25, "O": -1.05}, "charges_of_unlike_sites_e": {"O1": -1.02, "O2": -1.14, "O3": -0.98}, "mean_basin_volumes_Å3": {"K": 18.9, "Na": 8.3, "V": 7.7, "O": 17.7}}, "ground_state": {"method": "r²SCAN", "program": "our DFT code", "energy_above_hull_meV_per_atom": 0, "magnetic_order": "none"}, "run_times": {"this_property": ["Our DFT code, r²SCAN single point with Bader charges (20 atoms, 144 k-points): 14 s on 16 vCPUs (AMD EPYC)."]}}